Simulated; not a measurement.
{"formula": "Y3Cu3Sb4", "space_group": "I-43d", "property": "point defect", "of": {"defect": "Y on Cu's site"}, "method": {"name": "r²SCAN supercell at one k-point, searched from several starting structures in PBEsol, corrected for its size, and set against HSE06's band edges", "program": "VASP 6.6.1, with our DFT code for the band edges and the permittivity, and pydefect 0.10.1 for the correction"}, "notes": ["Charges from +2 to −4 were calculated, in a supercell of 60 atoms whose images lie 9.6 Å apart. There, at one mean-value k-point, away from Γ, VASP relaxed 31 defect structures with PBEsol, and then, with r²SCAN, the best at each charge that the defect held. A relaxation stops, often at its first step in the second functional, once it is predicted to gain under 4 meV more in the first or 8 meV in the second, and that gain is counted. One that runs out of steps may have up to 50 meV left. The size correction (after Kumagai and Oba) uses a static permittivity of 28, from our DFT code's perturbation theory with r²SCAN. That functional gives this crystal a direct gap of only 0.48 eV, so the permittivity is a rough one, from a coarse k-mesh that avoids the points of high symmetry."], "caution": "Some of these results are doubtful; see the notes after them.", "structure": {"cell": {"a": 9.569}, "sites": [["Y", "12a", 0.375, 0, 0.25], ["Cu", "12b", 0.875, 0, 0.25], ["Sb", "16c", 0.0782, 0.0782, 0.0782]], "relaxed_in": "r²SCAN", "starting_structure": "a calculated one from the Materials Project"}, "values": {"host_band_gap_eV": 0.63, "stable_charges": [2, 1, 0], "further_charges_may_be_stable": true, "transition_levels": [{"charges": "+2/+1", "above_valence_band_eV": 0.48, "below_conduction_band_eV": 0.15}, {"charges": "+1/0", "above_valence_band_eV": null, "below_conduction_band_eV": null}], "formation_energy_with_fermi_level_at_valence_band_top_eV": {"+2": 5.11, "+1": 5.59, "0": null}, "formation_energy_with_fermi_level_in_mid_gap_eV": 5.74, "growth_for_these_energies": {"favours_the_defect": "most", "chemical_potentials_from_elements_at_0_K_eV": {"Y": -2.8, "Cu": 0.0}, "in_equilibrium_with": ["the phases into which the crystal would decompose, in its place", "solid YSb from the Materials Project", "solid YCuSb₂ from the Materials Project"]}, "unpaired_electrons": {"+2": 0, "+1": 1}, "capture_of_a_carrier": {"charge_before": 1, "captures": "hole", "zero_phonon_line_eV": 0.48, "relaxation_energy_eV": 0.08, "mean_phonon_energy_meV": null, "huang_rhys_factor": null, "classical_barrier_to_nonradiative_capture_eV": null, "emission_peak_if_radiative_eV": 0.4, "emission_width_at_300_K_eV": 0.15}}, "ground_state": {"method": "r²SCAN", "program": "our DFT code", "energy_above_hull_meV_per_atom": 8, "magnetic_order": "none"}, "notes_on_the_results": {"notes": ["Aligned by the mean electrostatic potential, HSE06's valence-band top lies 0.18 eV below r²SCAN's, and its conduction-band bottom 0.02 eV above r²SCAN's, whose gap is 0.44 eV with the supercell's settings. These values leave out spin–orbit coupling, which narrows the ground state's gap by 0.09 eV. Unless it is said below, a deep level stays put while those edges move, so its depth changes by that edge's shift.", "The level (+1/0) isn't given: a further electron may well be held like the one before it, but this method can't show how deeply. It isn't known whether the defect can turn negative.", "At a charge of +2, it has 4 Sb at 2.85 Å and 4 Y at 3.20 to 3.24 Å, where Cu had 4 Sb at 2.65 Å and 4 Y at 2.93 Å. At a charge of +1, with one unpaired electron and 53% of the atoms' spin on two Y, it has 4 Sb at 2.81 to 2.89 Å and 4 Y at 3.17 to 3.23 Å, where Cu had 4 Sb at 2.65 Å and 4 Y at 2.93 Å.", "These energies put the crystal 8 meV per atom above its competing phases of other formulas, which is within the functional's error, so it is taken as level with them, which narrows the chemical potentials' range or fixes them.", "At a charge of +1 the defect can capture a hole from the valence-band top, which frees 0.48 eV. The atoms then move, by 1.9 amu^½ Å in mass-weighted distance, and give 0.08 eV to phonons, so the emission peaks at 0.40 eV. They relax too little within the cell for the phonons' energy to be told from noise, but by a classical estimate the band is 0.15 eV wide at half its height at 300 K. As it came, that energy is 18 meV, for a Huang–Rhys factor of 4.4, which is only for information. The two states' parabolas cross 0.52 eV up, which is the classical barrier to capture without light. Any error in HSE06's gap passes into these energies. With so little relaxation the barrier can't be told from noise either. In our tests in GaN, this method's emission peaks were 0.15 to 0.9 eV too low.", "These further numbers aren't settled. By r²SCAN's own states, at +2, +1, 0, −1, −2, −3 and −4, (+1/0) lies 0.07 eV inside the conduction band.", "These numbers aren't settled, and are only for information. With the Fermi level at the valence-band top, the formation energy came out at 6.21 eV or less at a charge of 0. A bound isn't a run's energy, but that of the next charge with a weakly bound carrier added.", "With the Fermi level at the valence-band top, the formation energy is 7.21 eV at a charge of −1, 8.39 eV at −2, 9.48 eV at −3 and 10.96 eV at −4. By these runs those charges are never stable, and in a larger cell the defect may not keep them.", "Only the nearest neighbours are listed, so longer bonds may be left out. Where Y has a partly filled d shell, its levels are less sure, since r²SCAN misplaces such a shell.", "The remaining notes are on the crystal's structure and ground state.", "In r²SCAN, a gap as narrow as this crystal's is often half the real one, or less."], "on_the_method": {"known_error": "This sort of defect wasn't checked systematically, but donors' levels deeper than 0.1 eV were 0.4 eV from measured ones on average, and anion vacancies' 0.6 eV; formation energies were 0.5 eV off for Schottky and Frenkel pairs, nearly all in halides, and a like calculation of neutral oxygen vacancies was 0.8 eV off."}}, "run_times": {"this_property": ["Our DFT code, r²SCAN single point (20 atoms, 3×3×3 k-mesh): 8 s on 4 vCPUs (Intel Xeon 6975P-C).", "Our DFT code, HSE06 single point with band energies (20 atoms, 32 k-points, bands at 1 k-point): 2.5 min on 16 vCPUs (AMD EPYC).", "Our DFT code, r²SCAN single point with band energies (20 atoms, 4×4×4 k-mesh, bands at 4 k-points): 22 s on 4 vCPUs (AMD EPYC).", "Our DFT code, r²SCAN DFPT permittivity and Born charges with their ground state (20 atoms, 3×3×3 k-mesh): 4.9 min on 16 vCPUs (AMD EPYC).", "Our DFT code, r²SCAN DFPT Γ-point phonons with their ground state (20 atoms, 3×3×3 k-mesh): 21 min on 16 vCPUs (AMD EPYC).", "pydefect, finite-size charge corrections, 40 runs: 2 to 6 s each on 4 vCPUs, summing to 99 s.", "Its runs, timed or not, include those on the perfect crystal, and any on an element, but not those behind its hull of competing phases."]}}